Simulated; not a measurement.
{"formula": "GdHO", "space_group": "F-43m", "property": "a calculation that gave no result", "of": {"calculation": "magnetocrystalline anisotropy", "settings": {"functional": "r2SCAN", "self-consistent": true}}, "method": {"name": "magnetocrystalline anisotropy, for the crystal as relaxed in r²SCAN", "program": "dft"}, "notes": ["The remaining notes are on the crystal's structure and ground state.", "The gap in r²SCAN is typically 20 to 30% too narrow, by our tests.", "r²SCAN can choose the wrong magnetic order, or give one to a crystal that really has none."], "structure": {"cell": {"a": 5.367}, "sites": [["Gd", "4a", 0, 0, 0], ["O", "4c", 0.25, 0.25, 0.25], ["H", "4d", 0.75, 0.75, 0.75]], "relaxed_in": "r²SCAN", "starting_structure": "a calculated one from the Open Quantum Materials Database"}, "ground_state": {"method": "r²SCAN", "program": "dft", "energy_above_hull_meV_per_atom": 0, "magnetic_order": "antiferromagnetic"}, "notes_on_the_results": {"notes": ["The anisotropy is not settled, since the spins' response to spin–orbit coupling comes out unstable. An unstable response may be the method's fault, or the calculated collinear order may be no minimum."]}, "run_times": {"this_calculation": ["r²SCAN single point with force-theorem magnetic anisotropy, stopped by an error, 3 runs (12 atoms, 75 k-points, spin-polarised): 14 to 22 s each on 16 vCPUs (Intel Xeon), summing to 54 s."]}}